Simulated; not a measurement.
{"formula": "Hf6TiSb2", "space_group": "P-62m", "property": "optical response and colour of a metal", "method": {"name": "r²SCAN", "program": "dft", "known_error": "In our tests on 21 metals, its reflectance near 633 nm missed the measured one by 4 percentage points in the median, but by 19 to 28 in copper, TiN and AuAl₂, and in an earlier test by 38 in VN."}, "notes": ["The spectrum is that of independent particles, without local fields or spin–orbit coupling. The free electrons' damping isn't calculated, but taken as 0.1 eV. The transitions between bands are smeared by 0.1 eV, and their lifetimes, which would smooth peaks and dips, are left out.", "A reflectance is a flat surface's at normal incidence, and the colour is that of its mirror reflection in daylight. They and ε are means over polarisations. The film is free-standing and has that mean ε, and the sunlight is AM1.5G. The sphere is far smaller than the wavelength, and a value for a range is a mean over photon energy. The dip is the lowest clear local minimum from 390 to 750 nm, and its place is only rough.", "The lowest plasmon is taken as the first energy at which ε₁ rises through zero with an ε₂ under 2, or under 5 if that zero is sharp. The strongest peak of energy loss can lie far higher. Over 8 eV ε₁ often grazes zero, so the plasmon can be many eV wide, and another zero could have counted. Its energy hasn't been tested against measurement."], "structure": {"cell": {"a": 7.623, "c": 3.861}, "sites": [["Hf", "3f", 0.3972, 0, 0], ["Hf", "3g", 0.7564, 0, 0.5], ["Ti", "1a", 0, 0, 0], ["Sb", "2d", "1/3", "2/3", 0.5]], "relaxed_in": "r²SCAN", "starting_structure": "a calculated one from the Alexandria database"}, "values": {"unscreened_plasma_energy_of_free_electrons_eV": 1.31, "least_unscreened_plasma_energy_over_polarisations_eV": 1.16, "polarisation_of_plasmon_and_onset": "along c", "lowest_plasmon_eV": 17.91, "interband_onset_eV": null, "reflectance_percent": {"450 nm": 48, "550 nm": 56, "633 nm": 56, "650 nm": 55}, "permittivity_at_633_nm": {"ε1": 4.7, "ε2": 27}, "dip_in_reflectance": {"wavelength_nm": 690, "reflectance_percent": 53}, "interband_ε2": {"0.5 eV": 56, "0.75 eV": 58, "1 eV": 41, "1.25 eV": 33, "1.5 eV": 26, "2 eV": 27, "3 eV": 14, "5 eV": 10}, "colour_CIELAB": {"L*": 79, "a*": -1, "b*": 7, "C*": 7}, "sunlight_absorbed_by_an_opaque_piece_percent": 44, "daylight_through_a_10_nm_film_percent": 20, "width_of_hyperbolic_range_eV": 0.0, "absorption_of_a_small_sphere_in_water_um2_per_um3": {"400 to 700 nm": 14, "700 to 1350 nm": 4.4}, "mean_interband_ε2_from_800_to_2500_nm": 43}, "ground_state": {"method": "r²SCAN", "program": "dft", "energy_above_hull_meV_per_atom": 42, "magnetic_order": "none"}, "notes_on_the_results": {"notes": ["The free electrons' plasma energy is 1.31 eV (1.2 across c and 1.6 along c). The plasmon is given for light polarised along c, where the crystal conducts best. That polarisation's ε₁ first rises through zero at 2.32 eV, but with an ε₂ of 16 that is too damped to count as a plasmon. The lowest zero that is sharp, or has little loss, is the plasmon at 17.91 eV.", "For light polarised along c, the ε₂ of the transitions between bands is already over 1 at 0.3 eV, the lowest energy that is looked at, so no onset is given. A clear window, in which it stays under 1 just above the plasmon, is looked for only where the plasmon lies under 5 eV.", "At 633 nm, depending on the polarisation, it reflects 54% across c and 60% along c, a contrast of 6 points.", "The absorption of a small sphere of it in water has no strong, clear peak between 0.5 and 5 eV, but rises to 48 μm² per μm³ by 5 eV. The sphere's plasmon needs ε₁ near −3.5 and a small ε₂.", "From 2.33 eV to 2.80 eV, ε₁ is negative for one polarisation and positive for another, and that is the widest of several such stretches. But to count as hyperbolic it has to be larger in size than ε₂ in both, and no such range is 0.05 eV wide. Within that stretch it comes nearest at 2.48 eV, where ε is −2.4 + 17i across c and 2.3 + 17i along c."]}, "run_times": {"this_property": ["r²SCAN single point with independent-particle optics (9 atoms, 396 k-points, 191 bands, k·p interpolation between the k-points): 4.5 min on 4 vCPUs (Intel Xeon)."]}}